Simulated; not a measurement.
{"formula": "TiSiTe3", "space_group": "R-3", "property": "effective masses", "method": {"name": "r²SCAN+rVV10 without spin–orbit coupling or phonons, as the bare bands' conductivity masses, averaged over each edge's carriers at 300 K", "program": "The DFT code and BoltzTraP2 26.3.1", "known_error": "We have no test on magnets or on bands as narrow as its electrons', whose masses depend strongly on the functional, and whose real carriers often hop as small polarons."}, "notes": ["A carrier's mass is the harmonic mean over directions.", "The distance to the next band is the least at one k-point, among the states within 0.1 eV of the edge.", "The masses are averaged over magnetic domains.", "The moments are held in their order, which a real crystal may have lost at 300 K. Another order, even of nearly the same energy, can halve or double a heavy mass.", "The remaining notes are on the crystal's structure and ground state.", "Without a U, the gap in r²SCAN+rVV10 of a compound with moments on an open d shell can be several times too narrow.", "r²SCAN+rVV10 can choose the wrong magnetic order, or give one to a crystal that really has none."], "caution": "Some of these results are doubtful; see the notes after them.", "values": {"electron_mass_mₑ": 3.1, "electron_masses_by_direction_mₑ": {"in the ab plane": 2.2, "along c": 16}, "electron_density_of_states_mass_mₑ": 4.3, "effective_density_of_conduction_states_at_300_K_per_cm3": 2.3e+20, "distance_to_the_next_conduction_band_of_its_spin_eV": 0.01, "hole_mass_mₑ": 2.7, "hole_masses_by_direction_mₑ": {"in the ab plane": 1.9, "along c": 25}, "hole_density_of_states_mass_mₑ": 5.6, "effective_density_of_valence_states_at_300_K_per_cm3": 3.4e+20, "distance_to_the_next_valence_band_of_its_spin_eV": 0.01}, "structure": {"cell": {"a": 6.86, "c": 21.079}, "sites": [["Ti", "6c", 0, 0, 0.1662], ["Si", "6c", 0, 0, 0.4458], ["Te", "18f", 0.0011, 0.3542, 0.4147]], "relaxed_in": "r²SCAN+rVV10", "starting_structure": "a calculated one from the Alexandria database"}, "ground_state": {"method": "r²SCAN+rVV10", "program": "dft", "energy_above_hull_meV_per_atom": 31, "magnetic_order": "antiferromagnetic", "kind_of_order_is_decided_in_this_method": false}, "notes_on_the_results": {"notes": ["The gap of these bands, 0.31 eV, is well under HSE06's, 1.10, but HSE06 can overstate the gaps of such compounds, so either may be the nearer.", "The real crystal may be a metal, without these band edges.", "The magnetic cell is twice as large as the crystal's primitive cell. That folds the bands, so the next band can be the same one, brought from another wavevector.", "The remaining notes are on the crystal's structure and ground state.", "The magnetic order is undecided, since the states that were compared may fill their orbitals differently.", "In its magnetic order, a distortion strains the crystal by up to 0.7% and shifts atoms by up to 0.06 Å, which is averaged out in the structure that is given."]}, "run_times": {"this_property": ["r²SCAN+rVV10 single point with band energies, 7 runs (20 atoms, 72 k-points, spin-polarised): from 44 s (bands at 2 k-points) to 2.6 min (bands at 290 k-points) on 16 vCPUs (AMD EPYC), summing to 12 min.", "BoltzTraP2, band interpolation and Boltzmann transport (20 atoms, 16 bands, 713 irreducible k-points): 27 s on 4 vCPUs (AMD EPYC).", "Together these used 3.2 vCPU-hours."]}}